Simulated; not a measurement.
{"formula": "C4H6CdClN3O3S", "space_group": "P-1", "property": "electric field gradients and quadrupole couplings", "method": {"name": "r²SCAN+rVV10", "program": "dft", "known_error": "In our tests on 74 crystals, 83 quadrupole couplings of various elements lay typically 10% from the measured ones, and within 25% four times in five, though small ones can be far off."}, "notes": ["The gradients are for atoms at rest. Vzz is the tensor's principal value of largest size. A coupling is the size of eQVzz/h, for the isotope's tabulated quadrupole moment Q (Stone, IAEA, INDC(NDS)-0833, 2021). A site's number counts its element's sites in the structure's order.", "Our tests had no ²H, and no ¹⁴N in a molecule. Where water or a CH₃, NH₃ or NH₄ group turns, a measured coupling is an average, and can be far smaller.", "The remaining notes are on the crystal's structure and ground state.", "The gap in r²SCAN+rVV10 is typically 20 to 30% too narrow, by our tests."], "caution": "Some of these results are doubtful; see the notes after them.", "structure": {"cell": {"a": 6.118, "b": 7.914, "c": 8.504, "alpha": 94.52, "beta": 102.26, "gamma": 91.86}, "sites": [["Cd", "1a", 0, 0, 0], ["Cd", "1c", 0, 0.5, 0], ["C", "2i", 0.1672, 0.3068, 0.4414], ["C", "2i", 0.2013, 0.1874, 0.5744], ["C", "2i", 0.445, 0.9193, 0.268], ["C", "2i", 0.4558, 0.6468, 0.259], ["O", "2i", 0.1215, 0.8864, 0.7741], ["O", "2i", 0.1366, 0.5764, 0.7774], ["O", "2i", 0.2643, 0.7215, 0.5695], ["N", "2i", 0.2591, 0.8557, 0.1721], ["N", "2i", 0.2659, 0.6829, 0.1667], ["N", "2i", 0.428, 0.2078, 0.6741], ["H", "2i", 0.0836, 0.21, 0.653], ["H", "2i", 0.1791, 0.0553, 0.5246], ["H", "2i", 0.1885, 0.4397, 0.4892], ["H", "2i", 0.28, 0.2844, 0.3589], ["H", "2i", 0.4959, 0.0521, 0.2953], ["H", "2i", 0.4856, 0.4789, 0.724], ["S", "2i", 0.1105, 0.7219, 0.6792], ["Cl", "2i", 0.2836, 0.2585, 0.0346]], "relaxed_in": "r²SCAN+rVV10", "starting_structure": "a measured one from the Crystallography Open Database"}, "values": {"sites": {"Cd1": {"Vzz_1e21_V_per_m2": -6.91, "asymmetry": 0.88}, "Cd2": {"Vzz_1e21_V_per_m2": -8.37, "asymmetry": 0.5}, "C1": {"Vzz_1e21_V_per_m2": 1.63, "asymmetry": 0.85}, "C2": {"Vzz_1e21_V_per_m2": 3.87, "asymmetry": 0.34}, "C3": {"Vzz_1e21_V_per_m2": -2.58, "asymmetry": 0.2}, "C4": {"Vzz_1e21_V_per_m2": -2.6, "asymmetry": 0.21}, "O1": {"Vzz_1e21_V_per_m2": 12.9, "asymmetry": 0.02, "isotope": "17O", "quadrupole_coupling_size_MHz": 7.99, "highest_NQR_line_MHz": 2.4}, "O2": {"Vzz_1e21_V_per_m2": 12.7, "asymmetry": 0.1, "isotope": "17O", "quadrupole_coupling_size_MHz": 7.89, "highest_NQR_line_MHz": 2.36}, "O3": {"Vzz_1e21_V_per_m2": 12.0, "asymmetry": 0.09, "isotope": "17O", "quadrupole_coupling_size_MHz": 7.44, "highest_NQR_line_MHz": 2.23}, "N1": {"Vzz_1e21_V_per_m2": -6.78, "asymmetry": 0.96, "isotope": "14N", "quadrupole_coupling_size_MHz": 3.35, "highest_NQR_line_MHz": 3.32}, "N2": {"Vzz_1e21_V_per_m2": 6.71, "asymmetry": 0.98, "isotope": "14N", "quadrupole_coupling_size_MHz": 3.31, "highest_NQR_line_MHz": 3.3}, "N3": {"Vzz_1e21_V_per_m2": -4.7, "asymmetry": 0.08, "isotope": "14N", "quadrupole_coupling_size_MHz": 2.32, "highest_NQR_line_MHz": 1.79}, "H1": {"Vzz_1e21_V_per_m2": 2.65, "asymmetry": 0.06, "isotope": "2H", "quadrupole_coupling_size_MHz": 0.183, "highest_NQR_line_MHz": 0.14}, "H2": {"Vzz_1e21_V_per_m2": 2.67, "asymmetry": 0.09, "isotope": "2H", "quadrupole_coupling_size_MHz": 0.185, "highest_NQR_line_MHz": 0.143}, "H3": {"Vzz_1e21_V_per_m2": 2.63, "asymmetry": 0.04, "isotope": "2H", "quadrupole_coupling_size_MHz": 0.182, "highest_NQR_line_MHz": 0.138}, "H4": {"Vzz_1e21_V_per_m2": 2.65, "asymmetry": 0.02, "isotope": "2H", "quadrupole_coupling_size_MHz": 0.183, "highest_NQR_line_MHz": 0.139}, "H5": {"Vzz_1e21_V_per_m2": 2.75, "asymmetry": 0.09, "isotope": "2H", "quadrupole_coupling_size_MHz": 0.19, "highest_NQR_line_MHz": 0.147}, "H6": {"Vzz_1e21_V_per_m2": 2.8, "asymmetry": 0.1, "isotope": "2H", "quadrupole_coupling_size_MHz": 0.193, "highest_NQR_line_MHz": 0.15}, "S": {"Vzz_1e21_V_per_m2": -1.54, "asymmetry": 0.99, "isotope": "33S", "quadrupole_coupling_size_MHz": 2.58, "highest_NQR_line_MHz": 1.49}, "Cl": {"Vzz_1e21_V_per_m2": -6.28, "asymmetry": 0.47, "Vzz_axis": "towards a neighbouring H", "isotope": "35Cl", "quadrupole_coupling_size_MHz": 12.4, "highest_NQR_line_MHz": 6.42}}}, "ground_state": {"method": "r²SCAN+rVV10", "program": "dft", "energy_above_hull_meV_per_atom": 205, "magnetic_order": "none"}, "notes_on_the_results": {"notes": ["By Löwdin's projections, Cl's p orbital along the axis of Vzz holds 1.96 electrons, and the two across it 1.88 each on average. These counts move charge from anions to cations, so they compare only between sites with like neighbours, and to about 0.03 electron. In our tests an imbalance of under 0.2 electron followed the gradient poorly.", "Where the asymmetry is near 1, Vzz's sign and axis say little."]}, "run_times": {"this_property": ["r²SCAN+rVV10 single point with electric field gradients (38 atoms, 96 k-points): 21 s on 16 vCPUs (AMD EPYC).", "r²SCAN+rVV10 single point (38 atoms, 96 k-points): 29 s on 16 vCPUs (AMD EPYC).", "Together these used 13 vCPU-minutes."]}}